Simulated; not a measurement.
{"formula": "C13H18N8", "space_group": "P-1", "property": "orbital make-up of the electronic states", "method": {"name": "r²SCAN+rVV10, with Löwdin's projections of the states", "program": "our DFT code", "known_error": "In our tests on 61 crystals, our DFT code and VASP agreed within 0.05 eV on a centre and 1 point on a share nine times in ten, but another choice of orbitals often changes a share by 10 to 60% of itself, and typically moves a centre by 0.1 eV, or by 0.3 for an early metal's d and 0.7 for a metal's p."}, "notes": ["Our DFT code projects the states on free atoms' orbitals, made orthogonal by Löwdin's method, and our own script averages over energy, so counts and shares are approximate.", "A shell's centre is the mean energy of the middle 80% of its filled states, over all its element's atoms, and its marks are the means around their 10% and 90% points. Its count includes its share of the bonds, so a formally empty shell has one too.", "Energies are from the valence-band top, and states are counted down to −12 eV. A shell may have gaps between its marks, so its centre is a mean and needn't be a level. Weight in a distant band can pull a mark far out, and the centre too.", "The shares of the highest filled and the lowest empty state are means over any states that are degenerate with them. Those within 0.3 eV can differ, since a flatter band nearby can outweigh that state.", "The rest of the states lies in shells that aren't named, such as most elements' outer s, or in no orbital, as between the atoms.", "The remaining notes are on the crystal's structure and ground state.", "In a crystal of molecules, the gap in r²SCAN+rVV10 was typically 35 to 45% narrower than by G₀W₀ in our tests."], "caution": "Some of these results are doubtful; see the notes after them.", "values": {"filled_shells": {"C 2p": {"electrons_per_atom": 2.6, "centre_eV": -5.36, "lower_mark_eV": -9.1, "upper_mark_eV": -1.9}, "H 1s": {"electrons_per_atom": 0.6, "centre_eV": -5.65, "lower_mark_eV": -9.5, "upper_mark_eV": -3.3}, "N 2p": {"electrons_per_atom": 3.6, "centre_eV": -4.5, "lower_mark_eV": -10.1, "upper_mark_eV": -1.0}}, "shares_within_0.3_eV_of_the_valence_band_top_percent": {"C 2p": 56, "N 2p": 40, "H 1s": 3, "the rest": 1}, "shares_within_0.3_eV_of_the_conduction_band_bottom_percent": {"C 2p": 55, "N 2p": 30, "H 1s": 8, "the rest": 6}, "shares_of_the_highest_filled_state_percent": {"C 2p": 61, "N 2p": 36, "H 1s": 2, "the rest": 1}, "shares_of_the_lowest_empty_state_percent": {"C 2p": 53, "N 2p": 29, "H 1s": 10, "the rest": 7}}, "structure": {"cell": {"a": 8.113, "b": 9.352, "c": 9.512, "alpha": 94.07, "beta": 104.75, "gamma": 105.96}, "sites": [["C", "2i", 0.0249, 0.4869, 0.2199], ["C", "2i", 0.1338, 0.9761, 0.7473], ["C", "2i", 0.2048, 0.946, 0.1361], ["C", "2i", 0.2152, 0.4581, 0.9121], ["C", "2i", 0.2239, 0.5351, 0.2935], ["C", "2i", 0.2443, 0.4421, 0.5358], ["C", "2i", 0.2465, 0.6848, 0.8352], ["C", "2i", 0.2496, 0.8574, 0.563], ["C", "2i", 0.2896, 0.9284, 0.7223], ["C", "2i", 0.3011, 0.3283, 0.5939], ["C", "2i", 0.3442, 0.3282, 0.3812], ["C", "2i", 0.3997, 0.0133, 0.1649], ["C", "2i", 0.4646, 0.0597, 0.7656], ["H", "2i", 0.0106, 0.8827, 0.7154], ["H", "2i", 0.1154, 0.0641, 0.6806], ["H", "2i", 0.1284, 0.7612, 0.5319], ["H", "2i", 0.1336, 0.0247, 0.0951], ["H", "2i", 0.163, 0.0221, 0.8625], ["H", "2i", 0.155, 0.8416, 0.0578], ["H", "2i", 0.1736, 0.9145, 0.237], ["H", "2i", 0.1874, 0.5222, 0.5763], ["H", "2i", 0.2019, 0.2571, 0.9781], ["H", "2i", 0.2294, 0.9421, 0.4925], ["H", "2i", 0.2675, 0.6521, 0.3457], ["H", "2i", 0.2939, 0.5297, 0.2101], ["H", "2i", 0.3031, 0.2957, 0.7007], ["H", "2i", 0.3631, 0.8232, 0.5473], ["H", "2i", 0.3801, 0.3038, 0.2823], ["H", "2i", 0.4202, 0.3769, 0.0221], ["H", "2i", 0.4639, 0.1481, 0.8479], ["H", "2i", 0.4894, 0.1115, 0.6706], ["N", "2i", 0.0365, 0.4114, 0.8483], ["N", "2i", 0.0695, 0.6499, 0.7692], ["N", "2i", 0.2747, 0.4419, 0.4005], ["N", "2i", 0.2851, 0.3603, 0.9829], ["N", "2i", 0.3266, 0.5935, 0.9093], ["N", "2i", 0.3475, 0.8231, 0.824], ["N", "2i", 0.3633, 0.2573, 0.4964], ["N", "2i", 0.4673, 0.1424, 0.1301]], "relaxed_in": "r²SCAN+rVV10", "starting_structure": "a measured one from the Crystallography Open Database"}, "ground_state": {"method": "r²SCAN+rVV10", "program": "our DFT code", "energy_above_hull_meV_per_atom": 164, "magnetic_order": "none"}, "notes_on_the_results": {"notes": ["What a shell has below the lowest energy that is counted, as in the 2s bands of N, O and F, is left out, so its count can be short. That limit may run through a band here, so the marks and centres of N 2p may depend on it."]}, "run_times": {"this_property": ["Our DFT code, r²SCAN+rVV10 single point with density of states (78 atoms, 36 k-points, 336-point k-mesh for the density of states): 2.6 min on 16 vCPUs (AMD EPYC)."]}}